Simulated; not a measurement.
{"formula": "LuY3O6", "space_group": "C2", "property": "point defect", "of": {"defect": "Lu on Y's site", "site": ["Y", "4c", 0.2174, 0.5319, 0.4671]}, "method": {"name": "r²SCAN supercell at one k-point, searched from several starting structures in PBEsol, corrected for its size, and set against HSE06's band edges", "program": "VASP 6.6.1, with our DFT code for the band edges and the permittivity, and pydefect 0.10.1 for the correction"}, "notes": ["O₂ is taken as no richer than at 1000 K and 1 bar, and all else is at 0 K.", "An electron that might trap itself beside it wasn't sought. This Lu has no valence electron left to give once the defect's charge is 0, so at +2 the further holes are on the host's atoms. Only the nearest neighbours are listed, so longer bonds may be left out. HSE06 often makes so wide a gap too narrow, by a few tenths of an eV or, in the widest, by over 2 eV, so levels may lie further from one edge or both than is given, and one just inside the true gap may be missed. The edges' error also passes into the formation energies of charged states, and of those with a shallow or localised carrier.", "The remaining notes are on the crystal's structure and ground state.", "The gap in r²SCAN is typically 20 to 30% too narrow, by our tests."], "caution": "Some of these results are doubtful; see the notes after them.", "values": {"host_band_gap_eV": 5.59, "stable_charges": [0], "further_charges_may_be_stable": true, "transition_levels": [], "formation_energy_with_fermi_level_at_valence_band_top_eV": {"0": 0.08}, "formation_energy_with_fermi_level_in_mid_gap_eV": 0.08, "growth_for_these_energies": {"favours_the_defect": "most", "chemical_potentials_from_elements_at_0_K_eV": {"Lu": -8.0, "Y": -8.03}, "in_equilibrium_with": ["solid Lu₂O₃ from the Materials Project", "solid Y₂O₃ from the Materials Project"]}}, "structure": {"cell": {"a": 14.913, "b": 10.548, "c": 10.543, "beta": 134.99}, "sites": [["Lu", "2a", 0, 0, 0], ["Lu", "2a", 0, 0.498, 0], ["Lu", "4c", 0.249, 0.2819, 0.2166], ["Y", "2b", 0, 0.0636, 0.5], ["Y", "2b", 0, 0.5656, 0.5], ["Y", "4c", 0.0009, 0.2808, 0.2478], ["Y", "4c", 0.0005, 0.7827, 0.7504], ["Y", "4c", 0.2174, 0.5319, 0.4671], ["Y", "4c", 0.2187, 0.0319, 0.969], ["Y", "4c", 0.249, 0.7819, 0.2809], ["O", "4c", 0.0959, 0.6501, 0.2038], ["O", "4c", 0.0981, 0.4119, 0.4879], ["O", "4c", 0.0995, 0.1517, 0.995], ["O", "4c", 0.1017, 0.9104, 0.7087], ["O", "4c", 0.128, 0.9249, 0.2778], ["O", "4c", 0.1285, 0.423, 0.9793], ["O", "4c", 0.1301, 0.1409, 0.4787], ["O", "4c", 0.1305, 0.6427, 0.7814], ["O", "4c", 0.1395, 0.8818, 0.0202], ["O", "4c", 0.1409, 0.1842, 0.7626], ["O", "4c", 0.1417, 0.3798, 0.2587], ["O", "4c", 0.1432, 0.6863, 0.5239]], "relaxed_in": "r²SCAN", "starting_structure": "a guess, made by putting other elements into another crystal's structure, and relaxing or resizing it with learned potentials"}, "ground_state": {"method": "r²SCAN", "program": "our DFT code", "energy_above_hull_meV_per_atom": 2, "magnetic_order": "none"}, "notes_on_the_results": {"notes": ["Charges from +2 to −2 were calculated, in a supercell of 80 atoms whose images lie 10.5 Å apart. There, at one mean-value k-point, away from Γ, VASP relaxed 19 defect structures with PBEsol, and then, with r²SCAN, the best at each charge that the defect held. A relaxation stops, often at its first step in the second functional, once it is predicted to gain under 4 meV more in the first or 8 meV in the second, and that gain is counted. One that runs out of steps may have up to 50 meV left. The size correction (after Kumagai and Oba) uses a static permittivity of 12.7 to 12.9 by axis. Of three sites it is on the one that is lowest at a charge of 0, by 0.00 and 0.01 eV in PBEsol. Its other charges were started only there, and on another site its levels may differ. Of the seven sites that Y has, only three were calculated.", "Aligned by the mean electrostatic potential, HSE06's valence-band top lies 0.84 eV below r²SCAN's, and its conduction-band bottom 0.24 eV above r²SCAN's, whose gap is 4.51 eV with the supercell's settings. Unless it is said below, a deep level stays put while those edges move, so its depth changes by that edge's shift.", "The charges' crossing (+2/0) lies 0.29 eV above the valence-band top.", "At a charge of 0, it has 6 O at 2.20 to 2.30 Å, where Y had 6 O at 2.23 to 2.33 Å. At a charge of −1, with one unpaired electron and 74% of the atoms' spin on four Y, it has 6 O at 2.20 to 2.31 Å, where Y had 6 O at 2.23 to 2.33 Å. At a charge of +2, it has 6 O at 2.17 to 2.23 Å, where Y had 6 O at 2.23 to 2.33 Å, and 2 O atoms have moved 0.8 to 0.9 Å off their sites, and two O have formed a bond of 1.53 Å. At a charge of +1 the defect has the localised hole. 47% of its orbital is on one O, with 9% on one Lu and 14% in all on two more O nearby. The first O's 3 bonds to Lu, of 2.21 to 2.31 Å, lengthen by between 0.03 and 0.14 Å, and its bond to Y, of 2.28 Å, lengthens by 0.13 Å.", "These energies put the crystal 2 meV per atom above its competing phases of other formulas, which is within the functional's error, so it is taken as level with them, which narrows the chemical potentials' range or fixes them.", "The following capture's numbers are only for information, and aren't settled, since the energy of one of its two charges isn't. At a charge of +1 the defect can capture an electron from the conduction-band bottom, which frees 5.07 eV. The atoms then move, by 2.0 amu^½ Å in mass-weighted distance, and give 0.79 eV to phonons, so the emission peaks at 4.27 eV. Of that relaxation, 0.31 eV is the correction for the cell's size, mostly for the ions' polarisation beyond it. The motion and its forces are only those within the cell. By the forces that set off that motion, the phonons' mean energy is 52 meV, and so the Huang–Rhys factor is 15. That makes the band 0.48 eV wide at half its height in the cold, and 0.55 eV at 300 K. The two states' parabolas cross 5.8 eV up, which is the classical barrier to capture without light. Any error in HSE06's gap passes into these energies.", "At a charge of −1, but for the move of the conduction-band bottom to HSE06's, electrons are bound hardly more deeply than in the perfect crystal, if at all, and may lie on the host. So that charge isn't counted. A hole traps itself beside it by 0.53 eV, and in the perfect crystal by 0.49 eV, so the defect hardly binds it, and the energy and levels at a charge of +1 aren't counted. Whether a charge more positive than 0 is stable isn't known, since that turns on an energy that this method can't give. Whether a charge more negative than 0 is stable isn't known, since that turns on an energy that this method can't give.", "These numbers aren't settled, and are only for information. With the Fermi level at the valence-band top, the formation energy came out at −0.50 eV at a charge of +2, −0.44 eV at +1, 5.46 eV at −1 and 11.45 eV at −2. A localised carrier's energy is from an orbital of the distorted cell without it, and moves with its band edge from r²SCAN to HSE06. Counted from the valence-band top, the runs put the level (+2/+1) at 0.06 eV, the level (+1/0) at 0.53 eV and the level (0/−1) at 5.37 eV."], "on_the_method": {"known_error": "This sort of defect wasn't checked systematically, but donors' levels deeper than 0.1 eV were 0.4 eV from measured ones on average, and anion vacancies' 0.6 eV; formation energies were 0.5 eV off for Schottky and Frenkel pairs, nearly all in halides, and a like calculation of neutral oxygen vacancies was 0.8 eV off."}}, "run_times": {"this_property": ["Our DFT code, r²SCAN single point (40 atoms, 24 k-points): 16 s on 16 vCPUs (AMD EPYC).", "Our DFT code, HSE06 single point with band energies (40 atoms, 2×2×2 k-mesh, bands at 2 k-points): 5.1 min on 16 vCPUs (AMD EPYC).", "Our DFT code, r²SCAN single point with band energies (40 atoms, 32 k-points, bands at 4 k-points): 25 s on 16 vCPUs (AMD EPYC).", "Our DFT code, r²SCAN DFPT Γ-point phonons, permittivity and Born charges with their ground state (40 atoms, 24 k-points, further k-points of its own for the field's response): 5.0 min on 16 vCPUs (AMD EPYC).", "pydefect, finite-size charge corrections, 24 runs: 2 to 7 s each on 4 vCPUs, summing to 67 s.", "Its runs, timed or not, include those on the perfect crystal, and any on an element, but not those behind its hull of competing phases."]}}